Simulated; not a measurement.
{"formula": "Cs2WCl4F2", "space_group": "C2/m", "property": "band gap", "method": {"name": "HSE06, without phonons or spin–orbit coupling", "program": "dft", "known_error": "In our one test on a magnet of a 4d or 5d metal HSE06's gap was about 2 eV wider than the measured one, and in 44 magnetic insulators of 3d metals it missed by 0.7 eV on average."}, "notes": ["Whether the gap is direct is judged in the zone of the magnetic cell, which is twice as large as the crystal's primitive cell and folds its bands.", "Spin–orbit coupling, which is left out, may change this gap.", "An atomic sphere holds only a third to three quarters of a 4d or 5d ion's spin.", "The remaining notes are on the crystal's structure and ground state.", "The magnetic orders were compared without spin–orbit coupling, which is strong on W, and can change which is lowest.", "r²SCAN+U+rVV10 can choose the wrong magnetic order, or give one to a crystal that really has none."], "caution": "The crystal's structure or ground state is in some doubt; see the notes after the results.", "structure": {"cell": {"a": 11.755, "b": 7.087, "c": 5.804, "beta": 100.88}, "sites": [["Cs", "4i", 0.3319, 0, 0.6709], ["W", "2a", 0, 0, 0], ["Cl", "8j", 0.093, 0.2409, 0.8063], ["F", "4i", 0.1325, 0, 0.2568]], "relaxed_in": "r²SCAN+U+rVV10 (U = 3 eV on W)", "starting_structure": "a calculated one from the Alexandria database"}, "values": {"band_gap_eV": 1.81, "gap_type": "indirect", "least_direct_gap_eV": 1.87, "band_gap_with_spin_orbit_eV": null, "sizes_of_the_largest_moments_within_atomic_spheres_μB": {"W": 0.85}}, "ground_state": {"method": "r²SCAN+U+rVV10", "program": "dft", "energy_above_hull_meV_per_atom": 11, "band_gap_eV": 2.05, "band_gap_with_spin_orbit_eV": 2.03, "magnetic_order": "antiferromagnetic"}, "notes_on_the_results": {"notes": ["HSE06 with spin–orbit coupling isn't set up here for magnets. The change that the coupling makes in r²SCAN+U+rVV10 would leave a gap of 1.79 eV, but what it does to this partly filled shell there needn't hold in HSE06.", "The remaining notes are on the crystal's structure and ground state.", "The gap in r²SCAN+U+rVV10 may be too narrow, but a U on Mo or W can also open a gap in a crystal that is really a metal."]}, "run_times": {"this_property": ["HSE06 single point with band energies, 2 runs (18 atoms, 18 k-points, bands at 8 k-points, spin-polarised): 69 s to 1.8 min each on 16 vCPUs (Intel Xeon).", "PBEsol+U single point, 2 runs (18 atoms, 8 k-points, spin-polarised): 12 to 13 s each on 4 vCPUs (Intel Xeon).", "PBEsol+U search for the lowest filling of the orbitals (18 atoms, 8 k-points, spin-polarised, light settings): 3.4 min on 4 vCPUs (Intel Xeon).", "Together these used 62 vCPU-minutes."]}}